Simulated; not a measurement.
{"formula": "MnSi", "space_group": "P2_13", "property": "relaxed structure and ground state", "method": {"name": "LAK", "program": "VASP 6.6.1", "in_general": "The crystal is relaxed with density functional theory in VASP, a plane-wave PAW code, using LAK, a meta-GGA functional, with spin. DFT starts from a learned potential's guess (PET-MAD or PET-OMat) where that lies near the starting structure, and from the starting structure too where the guess goes far. A few collinear magnetic orders are tried wherever a moment survives, and the relaxation keeps the starting symmetry unless such an order lowers it. All this is at 0 K, for perfectly ordered crystals, without zero-point energy, spin–orbit coupling, a Hubbard U or long-range dispersion forces. VASP gives the energies, forces and stresses, and our own optimiser moves the atoms and the cell, with the stress corrected for the finite cutoff."}, "values": {"volume_Å3_per_atom": 12.24, "density_g_per_cm3": 5.63, "formation_energy_eV_per_atom": -0.105, "band_gap_eV": 0.0, "magnetic_order": "ferromagnetic", "net_spin_moment_μB_per_formula_unit": 2.18, "largest_atomic_spin_moment_μB": 2.46}, "structure": {"cell": {"a": 4.61}, "sites": [["Mn", "4a", 0.1099, 0.1099, 0.1099], ["Si", "4a", 0.4046, 0.4046, 0.4046]], "relaxed_in": "LAK", "starting_structure": "a measured one from the Crystallography Open Database", "before_relaxation": {"space_group": "P2_13", "cell": {"a": 4.556}, "sites": [["Mn", "4a", 0.1119, 0.1119, 0.1119], ["Si", "4a", 0.4038, 0.4038, 0.4038]]}}, "measured": ["Measured at an unlisted temperature: a = 4.556 Å (Jørgensen and Rasmussen, Powder Diffraction, 1991; COD 9013972). The relaxed volume is 3.6% larger. In the measured cell, the relaxed fractional coordinates put every atom within 0.02 Å of its measured place."], "notes_on_the_results": {"notes": ["Relaxed MnSi: space group P2_13, 8 atoms in the primitive cell, 12.24 Å³ per atom, 5.63 g/cm³", "Neighbours: Mn has 7 Si (1 at 2.35, 3 at 2.43 and 3 at 2.55 Å) and 6 Mn at 2.83 Å. Si has 7 Mn (1 at 2.35, 3 at 2.43 and 3 at 2.55 Å). The shortest Si–Si distance is 2.85 Å.", "Formation energy: −0.105 eV per atom, from antiferromagnetic δ-Mn (space group Im-3m, not its usual form) and Si (space group Fd-3m).", "Magnetism: ferromagnetic, with a net moment of 2.18 μB per formula unit (μ₀M = 1.038 T). The moments within atomic spheres, whose radii are about 0.4 of each atom's shortest bond and so grow with it, are Mn 2.46, Si −0.17 μB.", "This is the lowest state found from 14 collinear starts. On the structure relaxed from parallel spins, rougher runs with fewer k-points give the states these energies in meV per Mn, by the share of Mn–Mn pairs that are opposed: parallel, 0; 1/3 at 2.83 Å and 2/3 at 4.46 Å, +59; 1/3 at 2.83 Å and 1/3 at 4.46 Å, +74; half at 2.83 Å and half at 4.46 Å, +164. With each relaxed and with the full k-points, the best other state lies 41 meV per Mn higher. The list leaves out further states, from +207 up.", "Band gap (LAK): none, so it is a metal. The density of states at the Fermi level, averaged over about 0.1 eV, is 0.35 per eV per atom. Its spin polarisation is 17%, in favour of the minority spin."]}, "run_times": {"this_calculation": ["VASP, LAK single point, 9 runs (8 atoms): from 72 s (54 k-points, spin-polarised, light settings) to 4.6 min (250 k-points, spin-polarised, light settings) on 4 vCPUs, summing to 24 min.", "VASP, LAK single point, 11 runs (16 atoms, spin-polarised): from 4.5 min (5×5×5 k-mesh, light settings) to 20 min (216 k-points) on 16 vCPUs, summing to 1.9 h.", "The learned potential PET-OMat, finite-difference Hessian to precondition DFT's relaxation, 4 runs: from 13 s to 18 s (both of those: 8 atoms) on 4 vCPUs (Intel Xeon), summing to 59 s.", "VASP, LAK relaxation, 4 runs (spin-polarised): from 6.1 min (8 atoms, 250 k-points, 5 steps) to 21 min (16 atoms, 100 k-points, 5 steps) on 16 vCPUs, summing to 55 min.", "VASP, LAK single point with band energies (8 atoms, 432 k-points, bands at 69 k-points, spin-polarised): 3.9 min on 16 vCPUs (Intel Xeon).", "Together these used 48 vCPU-hours."]}}